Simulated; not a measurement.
{"formula": "Sr3LaPt2", "space_group": "C2/m", "property": "plasma frequency and Fermi velocity", "method": {"name": "r²SCAN", "program": "The DFT code and BoltzTraP2 26.3.1", "known_error": "In our tests on 28 metals, its plasma frequencies missed the measured ones by 13% in the median and were mostly too high, most of all in the magnets Fe and FeSn, at 1.7 and 2.6 times the measured."}, "notes": ["BoltzTraP2 interpolated the bands from 2750 irreducible k-points. The sums over the Fermi surface are at 300 K, without spin–orbit coupling. The plasma frequency is Drude's, unscreened. All electrons are taken to have one mean free path λ, which isn't calculated. Correlations that make electrons heavier are left out."], "values": {"plasma_frequency_eV": 2.09, "rms_fermi_velocity_1e5_m_per_s": 3.26, "resistivity_times_mean_free_path_1e-16_ohm_m2": 39.1, "lowest_plasma_frequency_eV": 1.98, "highest_plasma_frequency_eV": 2.24, "resistivity_times_mean_free_path_along_best_axis_1e-16_ohm_m2": 34.2, "resistivity_times_mean_free_path_along_worst_axis_1e-16_ohm_m2": 44.2}, "structure": {"cell": {"a": 17.546, "b": 4.633, "c": 11.992, "beta": 117.07}, "sites": [["Sr", "4i", 0.0541, 0, 0.2393], ["Sr", "4i", 0.2214, 0, 0.6047], ["Sr", "4i", 0.3365, 0, 0.9844], ["La", "4i", 0.4231, 0, 0.3386], ["Pt", "4i", 0.139, 0, 0.8209], ["Pt", "4i", 0.3892, 0, 0.5626]], "relaxed_in": "r²SCAN", "starting_structure": "a calculated one from the Alexandria database"}, "ground_state": {"method": "r²SCAN", "program": "dft", "energy_above_hull_meV_per_atom": 29, "magnetic_order": "none"}, "notes_on_the_results": {"notes": ["The plasma frequency is 2.24 eV at 13° from c, 2.03 at 13° from the normal to the bc plane and 1.98 along b, with a root mean square of 2.09. On their own k-mesh, these sums have 0.57 states per eV and atom at the Fermi level.", "The resistivity times λ is 34.2 × 10⁻¹⁶ Ω m² at 8° from c, 40.2 at 8° from the normal to the bc plane and 44.2 along b, with a harmonic mean of 39.1."]}, "run_times": {"this_property": ["r²SCAN single point with band energies, 11 runs (12 atoms, 108 k-points): from 18 s (bands at 58 k-points) to 74 s (bands at 1,016 k-points) on 16 vCPUs (AMD EPYC), summing to 8.1 min.", "BoltzTraP2, band interpolation and Boltzmann transport, 5 runs (12 atoms): from 2 s (5 bands, 58 irreducible k-points) to 32 s (6 bands, 2,750 irreducible k-points) on 4 vCPUs (Intel Xeon), summing to 46 s.", "Together these used 2.2 vCPU-hours."]}}